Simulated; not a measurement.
{"formula": "BaSrIrGe", "space_group": "R3m", "property": "orbital make-up of the electronic states", "method": {"name": "r²SCAN+rVV10, with Löwdin's projections of the states", "program": "our DFT code", "known_error": "In our tests on 61 crystals, our DFT code and VASP agreed within 0.05 eV on a centre and 1 point on a share nine times in ten, but another choice of orbitals often changes a share by 10 to 60% of itself, and typically moves a centre by 0.1 eV, or by 0.3 for an early metal's d and 0.7 for a metal's p."}, "notes": ["Our DFT code projects the states on free atoms' orbitals, made orthogonal by Löwdin's method, and our own script averages over energy, so counts and shares are approximate.", "A shell's centre is the mean energy of the middle 80% of its filled states, over all its element's atoms, and its marks are the means around their 10% and 90% points. Its count includes its share of the bonds, so a formally empty shell has one too.", "Energies are from the Fermi level, and states are counted down to −12 eV, or −17 for Ba 5p, Ge 4s and Ge 4p. A shell may have gaps between its marks, so its centre is a mean and needn't be a level. Weight in a distant band can pull a mark far out, and the centre too.", "Densities of states are of both spins, and are converged to about 5%, except beside narrow peaks and in dips. Those at the Fermi level are averaged over about 0.1 eV, so beside a steep edge they take in its tail.", "The rest of the states lies in shells that aren't named, such as most elements' outer s, or in no orbital, as between the atoms. Most metals' empty p shells aren't projected on, so their neighbours' counts and shares take in part of that weight.", "The empty d shells of Ba and Sr are projected on for the shares, and not for the counts.", "The d shells of Ba and Sr are wide enough to take in part of the neighbours' states, so their weight at the Fermi level can be too high.", "These states are calculated without spin–orbit coupling, which would split Ba 5p and Ir 5d."], "values": {"filled_shells": {"Ba 5p": {"electrons_per_atom": 6.0, "centre_eV": -13.98, "lower_mark_eV": -14.3, "upper_mark_eV": -13.6}, "Ir 5d": {"electrons_per_atom": 8.4, "centre_eV": -2.47, "lower_mark_eV": -4.0, "upper_mark_eV": -1.1}, "Ge 4s": {"electrons_per_atom": 1.6, "centre_eV": -8.85, "lower_mark_eV": -9.6, "upper_mark_eV": -4.0}, "Ge 4p": {"electrons_per_atom": 3.3, "centre_eV": -3.02, "lower_mark_eV": -4.6, "upper_mark_eV": -0.3}}, "states_at_the_fermi_level_per_eV_per_atom": 0.91, "mean_states_per_eV_per_atom_in_ranges_from_the_fermi_level": {"−1.5 to 0 eV": 0.59, "−0.3 to 0 eV": 0.86, "0 to 0.3 eV": 0.71, "0 to 1.5 eV": 0.81}, "shares_at_the_fermi_level_percent": {"Ir 5d": 23, "Ba 5d": 21, "Ge 4p": 20, "Sr 4d": 17, "Ge 4s": 2, "the rest": 17}, "states_at_the_fermi_level_per_eV_per_atom_of_its_element": {"Ba 5d": 0.77, "Sr 4d": 0.63, "Ir 5d": 0.83, "Ge 4s": 0.072, "Ge 4p": 0.71}}, "structure": {"cell": {"a": 4.309, "c": 25.719}, "sites": [["Ba", "3a", 0, 0, 0], ["Sr", "3a", 0, 0, 0.1651], ["Ir", "3a", 0, 0, 0.7514], ["Ge", "3a", 0, 0, 0.4196]], "relaxed_in": "r²SCAN+rVV10", "starting_structure": "a calculated one from the Alexandria database"}, "ground_state": {"method": "r²SCAN+rVV10", "program": "our DFT code", "energy_above_hull_meV_per_atom": 81, "magnetic_order": "none"}, "notes_on_the_results": {"notes": ["Within 1.5 eV of the Fermi level the density of states, per eV and atom and averaged over about 0.1 eV, is highest (1.13) at −0.05 eV. Within 1.5 eV of the Fermi level it is lowest (0.18) at −1.05 eV."]}, "run_times": {"this_property": ["Our DFT code, r²SCAN+rVV10 single point with density of states, 2 runs (4 atoms, 10×10×10 k-mesh, 18×18×18 k-mesh for the density of states): 37 to 38 s each on 16 vCPUs (AMD EPYC).", "Of these, the runs added for the analysis of the shells (methods run: r²SCAN+rVV10) used 10 vCPU-minutes.", "Of these, the runs added for the analysis of the Fermi level (methods run: r²SCAN+rVV10) used 9.9 vCPU-minutes.", "A calculation may also rest on runs that weren't added for it."]}}